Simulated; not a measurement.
{"material": "amorphous SiO₂/largely crystalline HfO₂ with an oxide layer of 75% Mo and 25% In", "family": "dipole layers between amorphous silica and largely crystalline hafnia", "design": {"dopant": "Mo", "codopant": "In", "share": 25}, "added_cations_1e14_per_cm2": {"In": 1.81, "Mo": 5.44}, "method": "Learned potentials made this structure. NEP89 quenched the two films, and PET-MAD relaxed them, and then, with every mass set to 25 u, melted the middle of the stack at 5000 K, held it at 3200 K for 4.5 ps, cooled it to 1400 K in 9 ps and then to 100 K, and relaxed it. r²SCAN at 500 eV (PAW, Γ point, dipole correction) then relaxed it for up to 12 steps, towards 0.12 eV/Å. Atoms tagged 0 stayed where the potentials put them, and those tagged 2 moved as one body. The undoped stacks' and crystalline oxides' values were calculated beforehand in the DFT code, with the same PAW files. A threshold shift is the vacuum step of a blank, which is the same stack with a layer of HfO₂, less this stack's.", "check_against_measurements": "This method missed its check: for six elements, differences between mean shifts were 0.32 V off, where 0.25 was allowed and predicting no change gives 0.44. That supports a large change's direction, and not its size. The other quantities are unchecked. No measured shift was compared for In. No measured shift was compared for Mo.", "limits": "There is no silicon channel, gate metal or fixed charge, and the layer was put at the interface by hand. The potentials have no explicit long-range electrostatics. PET-MAD's energies favour large dipoles more than r²SCAN's do, so it probably exaggerates differences between layers. The slab's free faces can set its gap. The melt's height is fixed by an assumed volume for each oxide, which the added thickness mostly repeats.", "note": "This is one small glass. Its step scatters from glass to glass by 0.6 to 1.2 V, depending on the layer, so only the mean of many is a prediction. A state's shares are as the DFT code divides it among the atoms, and another division would give other shares.", "zero_of_the_shifts": "The blank only adds HfO₂ to HfO₂, which should shift nothing, yet its vacuum step lies 0.26 ± 0.05 V from that of the stack with no layer, for an unknown cause. So the zero of these shifts is unsure by about that much, and those from the blank were mostly more negative than the measured ones.", "threshold_shift_of_all_cells_V": {"mean": -0.289, "standard_error": 0.073, "cells": 125, "mean_from_the_stack_with_no_layer": -0.028}, "r2SCAN": {"vacuum_step_hafnia_less_silica_eV": -0.914, "slab_gap_eV": 2.35, "highest_filled_state_shares": {"Si": 0.0, "O": 0.95, "Hf": 0.05, "Mo": 0.0, "In": 0.0}, "lowest_empty_state_shares": {"Si": 0.0, "O": 0.38, "Hf": 0.01, "Mo": 0.58, "In": 0.02}, "threshold_shift_V": -0.353, "largest_force_left_eV_per_angstrom": 0.063, "dopants": {"In": {"effective_coordination_number": 5.06, "oxygen_bond_angstrom": 2.117, "share_of_its_oxygens_on_Si": 0.1, "share_of_its_oxygens_on_Hf": 0.5}, "Mo": {"effective_coordination_number": 3.85, "oxygen_bond_angstrom": 1.775, "share_of_its_oxygens_on_Si": 0.05, "share_of_its_oxygens_on_Hf": 0.36}}, "Si_O_Si_bridges": 47, "oxygens_on_one_Si": 2, "O_O_bonds": 0}, "structure_from_the_learned_potentials": {"cell_angstrom": [10.5, 10.5, 30.0], "elements": "Si O Si O O O O O O Si O O Si O O O Si O O O Si O O O Si O O O O O Si O Si Si Si Si Si Si O O O O O Si Si O O O Si O O Si O Si Si O O Si O Si O O O O Si O O O O O Si O O O O Hf O O O O Hf O O Hf O Hf Hf O O O O O Hf O Hf O Hf O Hf Hf Hf O Hf O Hf O Hf O Hf O O Hf O O Hf O Hf O O O O O O Hf Hf Hf Hf O O O O Hf O O O O O O O O O Hf O O Mo Mo Mo O O O O Mo Mo O O Mo O In O O O O O O O In O O O O O O O", "tags": "11010110011110111000000011111010111100011100100100101001100110111001000112222112122212121111211211121212221122211211221112111221122222221111221211111111111111111111111111111", "positions_angstrom": [[1.076, 5.756, 12.657], [9.295, 6.652, 19.327], [9.562, 9.841, 6.314], [4.475, 6.39, 14.058], [8.583, 8.67, 5.706], [1.847, 4.56, 11.929], [1.858, 9.85, 12.034], [3.155, 3.699, 7.87], [9.185, 4.072, 5.61], [4.65, 4.188, 10.456], [2.31, 0.464, 9.701], [10.4, 0.503, 10.612], [7.656, 8.073, 9.559], [2.905, 9.26, 7.602], [4.194, 9.24, 9.834], [5.663, 3.504, 9.42], [2.741, 9.467, 9.202], [1.441, 1.63, 7.305], [7.373, 2.01, 5.789], [2.531, 6.176, 7.319], [7.741, 3.559, 6.241], [5.068, 5.57, 7.599], [2.299, 7.861, 5.379], [6.284, 1.317, 8.061], [1.437, 0.603, 11.076], [1.327, 3.152, 9.633], [10.139, 5.808, 11.926], [5.496, 4.721, 11.706], [2.106, 1.336, 19.184], [8.574, 0.166, 7.331], [9.298, 9.935, 11.078], [7.752, 3.458, 7.896], [5.257, 9.329, 11.023], [6.862, 2.573, 8.916], [6.984, 4.162, 12.048], [7.11, 1.239, 11.544], [7.122, 0.737, 6.804], [2.515, 6.272, 5.702], [0.587, 4.054, 7.325], [1.598, 1.948, 11.928], [6.853, 2.581, 12.45], [3.759, 5.384, 9.761], [2.121, 0.061, 5.401], [1.067, 1.28, 5.736], [8.639, 5.708, 11.402], [4.037, 5.784, 5.225], [10.129, 0.573, 5.402], [1.658, 8.424, 9.886], [3.575, 5.255, 8.154], [0.416, 9.106, 6.826], [7.678, 5.491, 12.765], [7.108, 8.424, 6.405], [7.773, 2.571, 17.521], [5.492, 5.781, 6.039], [1.964, 9.177, 6.276], [6.391, 8.298, 10.542], [5.76, 0.338, 11.351], [1.657, 3.068, 8.041], [7.347, 8.009, 7.965], [2.069, 3.235, 11.082], [8.585, 9.371, 9.754], [6.373, 9.893, 6.246], [8.12, 1.988, 14.761], [3.65, 3.024, 10.91], [1.211, 8.459, 11.468], [0.985, 2.749, 5.027], [1.237, 5.369, 5.154], [7.62, 1.809, 10.118], [6.233, 7.219, 5.773], [6.572, 4.59, 5.713], [0.334, 4.105, 5.724], [10.106, 8.662, 11.73], [8.385, 6.778, 10.208], [2.306, 8.14, 23.152], [0.543, 3.207, 24.968], [4.055, 7.027, 23.439], [5.801, 5.62, 22.953], [0.571, 1.521, 21.321], [4.037, 9.52, 20.641], [7.56, 0.4, 24.904], [5.77, 0.131, 20.78], [4.051, 3.211, 24.966], [0.55, 0.398, 24.91], [4.049, 1.776, 23.441], [3.96, 1.495, 21.231], [0.555, 7.024, 23.446], [9.258, 5.293, 20.873], [7.547, 3.21, 24.963], [8.261, 9.393, 14.733], [9.394, 9.183, 19.234], [7.674, 1.514, 21.151], [9.492, 7.131, 15.38], [9.298, 4.36, 24.541], [9.886, 1.135, 19.148], [5.762, 5.427, 20.844], [2.294, 0.364, 22.956], [9.34, 0.078, 20.822], [9.254, 3.767, 19.44], [4.054, 2.816, 19.548], [2.297, 4.359, 24.541], [2.253, 0.1, 20.795], [5.799, 2.891, 23.146], [0.471, 7.892, 19.725], [4.048, 5.651, 24.907], [0.545, 1.773, 23.439], [4.062, 8.459, 24.967], [7.628, 7.948, 19.539], [0.55, 9.418, 21.172], [5.8, 4.361, 24.535], [7.555, 8.46, 24.965], [5.806, 8.143, 23.144], [0.655, 0.073, 17.865], [0.497, 6.731, 21.354], [9.298, 5.62, 22.96], [2.312, 5.325, 20.87], [6.056, 9.44, 18.84], [9.308, 9.612, 24.536], [9.309, 8.141, 23.152], [4.07, 4.215, 21.073], [0.551, 4.253, 21.139], [2.157, 6.72, 19.375], [0.56, 8.456, 24.973], [4.206, 1.347, 14.833], [0.576, 2.83, 19.65], [7.387, 2.882, 19.578], [7.551, 1.776, 23.435], [5.808, 9.609, 24.536], [7.615, 6.784, 21.291], [1.804, 9.341, 19.011], [5.803, 0.367, 22.953], [7.546, 5.652, 24.913], [7.555, 7.027, 23.44], [4.052, 0.4, 24.909], [2.296, 2.888, 23.156], [9.304, 0.366, 22.949], [2.292, 5.615, 22.957], [0.302, 8.698, 16.883], [3.928, 2.673, 17.378], [4.02, 6.706, 21.332], [5.74, 4.03, 19.246], [0.549, 5.648, 24.918], [2.307, 9.609, 24.541], [2.306, 3.908, 19.348], [9.297, 2.894, 23.147], [7.958, 1.315, 16.286], [3.127, 1.834, 16.03], [5.332, 9.361, 17.149], [8.089, 4.273, 10.806], [7.553, 8.22, 17.243], [5.877, 6.865, 19.413], [4.322, 7.912, 17.39], [4.276, 8.05, 14.087], [0.702, 4.058, 16.094], [2.672, 8.382, 14.786], [1.177, 5.627, 14.254], [8.902, 8.619, 16.094], [8.247, 0.19, 12.06], [3.934, 7.791, 19.484], [7.459, 4.268, 21.102], [5.471, 8.73, 15.242], [0.529, 2.869, 17.424], [2.124, 3.163, 15.188], [1.782, 0.632, 16.305], [5.759, 1.514, 19.377], [9.364, 0.156, 16.69], [1.157, 7.22, 15.618], [9.697, 4.096, 15.355], [4.102, 0.031, 17.215], [4.6, 8.747, 12.41], [1.775, 7.19, 12.272], [6.507, 0.3, 16.37], [1.11, 5.59, 16.924], [7.494, 9.472, 20.919]]}, "structure_after_r2SCAN": {"cell_angstrom": [10.5, 10.5, 30.0], "elements": "Si O Si O O O O O O Si O O Si O O O Si O O O Si O O O Si O O O O O Si O Si Si Si Si Si Si O O O O O Si Si O O O Si O O Si O Si Si O O Si O Si O O O O Si O O O O O Si O O O O Hf O O O O Hf O O Hf O Hf Hf O O O O O Hf O Hf O Hf O Hf Hf Hf O Hf O Hf O Hf O Hf O O Hf O O Hf O Hf O O O O O O Hf Hf Hf Hf O O O O Hf O O O O O O O O O Hf O O Mo Mo Mo O O O O Mo Mo O O Mo O In O O O O O O O In O O O O O O O", "tags": "11010110011110111000000011111010111100011100100100101001100110111001000112222112122212121111211211121212221122211211221112111221122222221111221211111111111111111111111111111", "positions_angstrom": [[1.086, 5.752, 12.629], [9.182, 6.612, 19.302], [9.562, 9.841, 6.314], [4.466, 6.365, 14.042], [8.583, 8.67, 5.706], [1.882, 4.557, 11.928], [1.874, 9.842, 12.03], [3.155, 3.699, 7.87], [9.185, 4.072, 5.61], [4.659, 4.183, 10.449], [2.337, 0.469, 9.706], [10.424, 0.504, 10.614], [7.67, 8.078, 9.555], [2.905, 9.26, 7.602], [4.216, 9.239, 9.827], [5.669, 3.498, 9.414], [2.76, 9.474, 9.2], [1.441, 1.63, 7.305], [7.373, 2.01, 5.789], [2.531, 6.176, 7.319], [7.741, 3.559, 6.241], [5.068, 5.57, 7.599], [2.299, 7.861, 5.379], [6.284, 1.317, 8.061], [1.46, 0.602, 11.079], [1.336, 3.155, 9.635], [10.167, 5.782, 11.86], [5.514, 4.717, 11.692], [2.003, 1.306, 19.16], [8.574, 0.166, 7.331], [9.318, 9.937, 11.07], [7.752, 3.458, 7.896], [5.268, 9.327, 11.027], [6.867, 2.569, 8.914], [7.003, 4.16, 12.019], [7.125, 1.234, 11.539], [7.122, 0.737, 6.804], [2.515, 6.272, 5.702], [0.587, 4.054, 7.325], [1.617, 1.946, 11.928], [6.877, 2.585, 12.434], [3.766, 5.381, 9.759], [2.121, 0.061, 5.401], [1.067, 1.28, 5.736], [8.659, 5.692, 11.368], [4.037, 5.784, 5.225], [10.129, 0.573, 5.402], [1.672, 8.432, 9.875], [3.575, 5.255, 8.154], [0.416, 9.106, 6.826], [7.712, 5.474, 12.735], [7.108, 8.424, 6.405], [7.686, 2.532, 17.507], [5.492, 5.781, 6.039], [1.964, 9.177, 6.276], [6.417, 8.314, 10.547], [5.774, 0.333, 11.36], [1.657, 3.068, 8.041], [7.347, 8.009, 7.965], [2.086, 3.23, 11.082], [8.614, 9.367, 9.744], [6.373, 9.893, 6.246], [8.052, 2.008, 14.763], [3.665, 3.016, 10.898], [1.225, 8.458, 11.454], [0.985, 2.749, 5.027], [1.237, 5.369, 5.154], [7.627, 1.796, 10.108], [6.233, 7.219, 5.773], [6.572, 4.59, 5.713], [0.334, 4.105, 5.724], [10.123, 8.663, 11.724], [8.387, 6.775, 10.195], [2.187, 8.095, 23.132], [0.424, 3.162, 24.947], [3.936, 6.982, 23.419], [5.681, 5.575, 22.933], [0.464, 1.486, 21.302], [3.938, 9.495, 20.614], [7.44, 0.355, 24.884], [5.669, 0.1, 20.771], [3.932, 3.166, 24.945], [0.43, 0.353, 24.89], [3.929, 1.731, 23.42], [3.833, 1.462, 21.212], [0.436, 6.979, 23.425], [9.143, 5.259, 20.854], [7.427, 3.164, 24.943], [8.23, 9.38, 14.712], [9.266, 9.14, 19.227], [7.569, 1.475, 21.126], [9.427, 7.117, 15.386], [9.178, 4.314, 24.52], [9.805, 1.083, 19.134], [5.648, 5.401, 20.818], [2.174, 0.318, 22.935], [9.23, 0.036, 20.804], [9.142, 3.731, 19.428], [3.946, 2.791, 19.539], [2.177, 4.314, 24.52], [2.144, 0.07, 20.784], [5.679, 2.846, 23.125], [0.351, 7.863, 19.708], [3.928, 5.605, 24.886], [0.425, 1.728, 23.418], [3.942, 8.414, 24.947], [7.52, 7.918, 19.52], [0.439, 9.382, 21.157], [5.68, 4.315, 24.514], [7.435, 8.414, 24.945], [5.686, 8.098, 23.124], [0.601, 0.072, 17.837], [0.373, 6.693, 21.327], [9.178, 5.574, 22.94], [2.192, 5.29, 20.85], [5.969, 9.44, 18.82], [9.188, 9.567, 24.516], [9.189, 8.096, 23.132], [3.958, 4.185, 21.058], [0.434, 4.217, 21.126], [2.034, 6.69, 19.352], [0.44, 8.411, 24.952], [4.196, 1.34, 14.819], [0.461, 2.799, 19.644], [7.272, 2.857, 19.572], [7.431, 1.73, 23.414], [5.688, 9.564, 24.515], [7.498, 6.744, 21.261], [1.7, 9.318, 19.008], [5.683, 0.322, 22.933], [7.426, 5.607, 24.892], [7.435, 6.981, 23.42], [3.932, 0.355, 24.889], [2.177, 2.842, 23.135], [9.184, 0.321, 22.929], [2.172, 5.57, 22.937], [0.238, 8.673, 16.874], [3.853, 2.66, 17.369], [3.9, 6.677, 21.3], [5.633, 4.012, 19.231], [0.43, 5.603, 24.897], [2.187, 9.564, 24.521], [2.191, 3.876, 19.336], [9.178, 2.849, 23.127], [7.888, 1.293, 16.267], [3.102, 1.79, 16.018], [5.262, 9.358, 17.13], [8.095, 4.268, 10.764], [7.456, 8.215, 17.206], [5.76, 6.852, 19.386], [4.235, 7.923, 17.371], [4.225, 8.02, 14.063], [0.667, 3.99, 16.088], [2.614, 8.325, 14.753], [1.141, 5.639, 14.222], [8.834, 8.609, 16.09], [8.269, 0.193, 12.052], [3.81, 7.769, 19.455], [7.341, 4.23, 21.091], [5.402, 8.716, 15.218], [0.43, 2.799, 17.404], [2.089, 3.131, 15.179], [1.735, 0.607, 16.265], [5.649, 1.494, 19.374], [9.295, 0.135, 16.687], [1.084, 7.183, 15.622], [9.707, 4.039, 15.262], [4.042, 0.052, 17.202], [4.598, 8.731, 12.397], [1.791, 7.181, 12.237], [6.435, 0.283, 16.323], [1.076, 5.532, 16.891], [7.375, 9.431, 20.912]]}, "run_times": ["melt and quench of 2 cells with the learned potential PET-MAD, 64 runs (173 atoms): 3,303 to 6,552 s each on 4 vCPUs (AMD EPYC).", "r²SCAN relaxation, 128 runs (173 atoms): 122 to 1,024 s each on 16 vCPUs (AMD EPYC, Intel Xeon).", "HSE06 single point, 3 runs (173 atoms): 577 to 1,211 s each on 16 vCPUs (AMD EPYC, Intel Xeon)."]}